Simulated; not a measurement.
{"conductor": "Cu (fcc)", "grain_boundary": "asymmetric 90.0° tilt boundary about [110], (-1 1 0)/(0 0 -1)", "series": ["Asymmetric tilt boundaries about [110] in Cu (fcc)", "The asymmetric 90.0° tilt boundary about [110], (-1 1 0)/(0 0 -1) in cubic conductors"], "method_of_the_energies": "Plane-wave PAW DFT in our DFT code, at 0 K, without vibrations or spin–orbit coupling. The periodic cell has 360 atoms, and two boundaries about 16 Å apart, which an inversion makes alike. r²SCAN relaxed its atoms (to 0.015 eV/Å, on a like mesh, and without the program's test for saddles) and its third vector. The energies are single points on a mesh of 56 k-points in the whole zone, in 2 layers along the normal, with a Gaussian smearing of 0.15 eV extrapolated to none, and with the search for lower electronic states on. Those in PBEsol and RPBE are on r²SCAN's structures, scaled evenly to each method's own bulk volume. The plane waves fade out smoothly around 450 eV in r²SCAN, 450 eV in PBEsol and 450 eV in RPBE. The boundary's energy is the excess over the perfect crystal, strained as each grain is, on the same k-points in the plane, so that much of their error cancels.", "method_of_the_resistance": "Landauer transmission at zero bias between two semi-infinite perfect crystals, from plane-wave PAW DFT in our DFT code, in r²SCAN, PBEsol and LAK (the meta-GGA of Lebeda, Aschebrock and Kümmel), all on one structure. The junction's potential comes from a slab of 508 atoms, with about 15 Å or more of each crystal, k-points that span 38 Å or more, a Gaussian smearing of 0.1 eV and no search for lower electronic states. Each crystal's potential comes from a bulk run of its own. The plane waves fade out smoothly around 450 eV in r²SCAN, 360 eV in PBEsol and 570 eV in LAK. The conductance per area, G, is averaged over the electrons' energies at 300 K, with the atoms at rest, and is summed over 38 inequivalent k-points in r²SCAN, on a fixed mesh of 18×4. With G₁ and G₂ the perfect crystals' ballistic conductances, the specific resistance is 1/G − (1/G₁ + 1/G₂)/2, a formula that takes the arriving electrons' directions to be randomised. 1 fΩ m² is 10⁻¹⁵ Ω m². The junction is one boundary of the periodic cell, cut midway to the next on each side, and not relaxed again. The program's second, refined self-consistent run was left out.", "structure_found_by": "Learned potentials only proposed the structures. 2 independent searches, and one more from their best, made 1,853 trials on the learned NEP89 and PET-MAD-XS, many with annealing, that varied the grains' slide and the boundary's number of atoms. The learned PET-MAD ranked the best. r²SCAN relaxed 5 candidates, and this is the lowest that ended soundly, as the relaxation's mesh ranked them. No larger repeat was tried, and the search kept the boundary to a layer about 10 Å thick.", "tests": "These tests began from our usual meshes, which have a single layer of k-points along the normal. We tested one randomly drawn high-angle boundary in each of nine conductors, in r²SCAN. Grains about 1.7 times as thick changed the energy by at most 3%. Outside MoSi2, they changed the resistance by 4% in Cu and by under 2% in the rest. In six, 18 Å of each crystal in place of 11, and a finer sum over k-points, each changed the resistance by under 1%. MoSi2's changed by 7% with a longer slab and by 2% with a finer sum. Searches twice as long, from other seeds, changed the energy by at most 1.9% for eight boundaries in elemental metals and eight in compounds, but two of their resistances by 5 and 9%. For one boundary each in CoAl, RhAl, IrAl, NiSi and NiSi2, 22 Å of each crystal in place of 15 changed the resistance by at most 0.4%, though a crystal's potential had strayed by up to 0.5 eV. On 15 ordered grain boundaries in 11 conductors, 25 Å of each crystal in the slab changed the resistance by at most 0.5%. As a second code, SIESTA with TBtrans repeated 21 of our smaller general boundaries and faults in PBEsol, on the same structures and by the same formula. Of those, 9 had guests, and all were drawn at random. Our DFT code's whole resistance differed from SIESTA's by a median 0.9%, and by at most 19%.", "lab_check": "This method missed its lab check. As a share of what measured polycrystals show for each boundary crossed, which is itself uncertain by up to twofold, the median resistance of three to five clean general boundaries was about 110% in Al, 30% in Cu and 30% in Ni. Against less certain measurements it was about 110% in Ag, 50% in Au and 90% in Mo. In Zn the search gave too few boundaries to compare. Earlier studies by this method missed too, as real boundaries in bulk metals resisted more than the calculated ones. These energies haven't been compared with measurements.", "geometry": {"chosen": "As one of a series of tilts about [110], with unlike planes on the two sides.", "lower grain": {"plane": "(-1 1 0)", "along_x": "[-1 -1 0]"}, "upper grain": {"plane": "(0 0 -1)", "along_x": "[-1 -1 0]"}, "disorientation_deg": 62.8, "that_smallest_equivalent_rotation's_axis_from_the_boundary's_normal_deg": 47, "within_Brandon's_limit_of": "Σ17, at 3.4° from it", "largest_strain_of_either_grain_in_the_plane_percent": 0.51, "r²SCAN_lattice_constants_A": [3.576, 3.576, 3.576]}, "doubts": ["Some of these results are doubtful; see the notes after them."], "energy_J_m2": {"r²SCAN": 0.67, "PBEsol": 0.7, "RPBE": 0.55}, "resistance": {"r²SCAN": {"specific_resistance_fOhm_m2": 0.169, "conductance_per_fOhm_m2": 0.9551, "perfect_crystal's_ballistic_conductance_per_fOhm_m2": {"lower grain": 1.17, "upper grain": 1.11}, "percent_of_channels_reflected": {"lower grain": 18.1, "upper grain": 14.1}, "percent_that_must_reflect_for_want_of_a_channel_at_the_same_wavevector_of_this_cell": {"lower grain": 6.0, "upper grain": 2.0}, "change_in_the_resistance_on_every_other_k_point_percent": 5.9}, "PBEsol": {"specific_resistance_fOhm_m2": 0.168, "conductance_per_fOhm_m2": 0.9572, "perfect_crystal's_ballistic_conductance_per_fOhm_m2": {"lower grain": 1.17, "upper grain": 1.12}, "percent_of_channels_reflected": {"lower grain": 18.0, "upper grain": 14.2}, "percent_that_must_reflect_for_want_of_a_channel_at_the_same_wavevector_of_this_cell": {"lower grain": 6.0, "upper grain": 2.0}, "change_in_the_resistance_on_every_other_k_point_percent": 5.9}, "LAK": {"specific_resistance_fOhm_m2": 0.173, "conductance_per_fOhm_m2": 0.9488, "perfect_crystal's_ballistic_conductance_per_fOhm_m2": {"lower grain": 1.16, "upper grain": 1.11}, "percent_of_channels_reflected": {"lower grain": 18.5, "upper grain": 14.4}, "percent_that_must_reflect_for_want_of_a_channel_at_the_same_wavevector_of_this_cell": {"lower grain": 6.0, "upper grain": 2.0}, "change_in_the_resistance_on_every_other_k_point_percent": 6.5}}, "its_range_across_methods_as_percent_of_their_mean": 3.3, "resistivity_that_one_such_boundary_across_a_line_every_10_nm_would_add_uOhm_cm": {"r²SCAN": 1.69, "PBEsol": 1.68, "LAK": 1.73}, "resistance_over_that_of_a_wall_that_scatters_every_electron_at_random": {"r²SCAN": 0.19, "PBEsol": 0.19, "LAK": 0.2}, "the_boundary": {"about": "In r²SCAN, against the perfect crystal with as many atoms. An atom is disturbed if its dozen or so nearest neighbours lie, as a root mean square, over 0.25 Å from their places on either side.", "repeat's_area_A2": 127.2, "excess_volume_A3_per_A2": 0.17, "disturbed_atoms_per_nm2": 50.3, "thickness_of_their_layer_A": 10.6, "change_in_pairs_within_3.05_A_per_nm2": {"Cu–Cu": -7.9}, "shortest_distances_A": {"Cu–Cu": {"here": 2.37, "in_the_bulk": 2.53}}, "roomiest_hole's_distance_to_its_atoms_A": {"here": 2.08, "in_the_bulk": 1.79}}, "structure": {"repeat_in_the_plane_A": [[5.0567, 0.0, 0.0], [0.0, 25.1566, 0.0]], "lower_crystal": {"fills_the_heights_below_A": 0.0, "vectors_A": [[-2.5284, 0.0, 0.0], [0.0, -3.5938, 0.0], [1.2642, 1.7969, 1.2608]], "atoms_A": [["Cu", 1.896, 2.695, -0.63]]}, "atoms_between_A": [["Cu", 3.16, 22.415, 0.602], ["Cu", 0.632, 22.415, 0.602], ["Cu", 0.632, 18.845, 0.617], ["Cu", 3.16, 18.845, 0.617], ["Cu", 3.16, 11.695, 0.624], ["Cu", 0.632, 11.695, 0.624], ["Cu", 3.16, 0.91, 0.633], ["Cu", 0.632, 0.91, 0.633], ["Cu", 0.632, 8.094, 0.635], ["Cu", 3.161, 8.094, 0.635], ["Cu", 3.16, 15.28, 0.638], ["Cu", 0.632, 15.28, 0.638], ["Cu", 3.16, 4.52, 0.671], ["Cu", 0.632, 4.52, 0.671], ["Cu", 1.896, 24.219, 1.853], ["Cu", 4.424, 24.219, 1.853], ["Cu", 4.424, 9.914, 1.874], ["Cu", 1.896, 9.914, 1.874], ["Cu", 1.896, 20.606, 1.876], ["Cu", 4.424, 20.606, 1.876], ["Cu", 4.424, 17.067, 1.899], ["Cu", 1.896, 17.067, 1.899], ["Cu", 1.896, 13.517, 1.9], ["Cu", 4.424, 13.517, 1.9], ["Cu", 1.896, 2.724, 1.906], ["Cu", 4.424, 2.724, 1.906], ["Cu", 1.896, 6.29, 1.912], ["Cu", 4.424, 6.29, 1.912], ["Cu", 3.16, 22.403, 3.106], ["Cu", 0.631, 22.403, 3.106], ["Cu", 0.631, 0.845, 3.114], ["Cu", 3.16, 0.845, 3.114], ["Cu", 3.16, 11.723, 3.13], ["Cu", 0.631, 11.723, 3.13], ["Cu", 3.16, 8.143, 3.132], ["Cu", 0.631, 8.143, 3.132], ["Cu", 3.16, 18.811, 3.179], ["Cu", 0.631, 18.811, 3.179], ["Cu", 0.631, 15.328, 3.191], ["Cu", 3.16, 15.328, 3.191], ["Cu", 3.16, 4.504, 3.29], ["Cu", 0.631, 4.504, 3.29], ["Cu", 1.895, 2.581, 4.345], ["Cu", 4.424, 2.581, 4.344], ["Cu", 4.424, 24.234, 4.352], ["Cu", 1.895, 24.234, 4.352], ["Cu", 4.423, 6.415, 4.36], ["Cu", 1.895, 6.415, 4.36], ["Cu", 1.895, 9.891, 4.381], ["Cu", 4.424, 9.891, 4.381], ["Cu", 4.424, 20.576, 4.4], ["Cu", 1.895, 20.576, 4.4], ["Cu", 4.424, 13.563, 4.416], ["Cu", 1.895, 13.563, 4.416], ["Cu", 1.895, 17.074, 4.509], ["Cu", 4.424, 17.074, 4.509], ["Cu", 3.159, 22.397, 5.57], ["Cu", 0.631, 22.397, 5.57], ["Cu", 3.159, 11.745, 5.586], ["Cu", 0.631, 11.745, 5.586], ["Cu", 3.159, 0.85, 5.763], ["Cu", 0.631, 0.85, 5.764], ["Cu", 0.631, 18.804, 5.788], ["Cu", 3.159, 18.804, 5.788], ["Cu", 0.631, 15.346, 5.791], ["Cu", 3.159, 15.346, 5.791], ["Cu", 0.631, 8.106, 5.813], ["Cu", 3.159, 8.106, 5.813], ["Cu", 3.159, 5.639, 6.269], ["Cu", 0.631, 5.639, 6.27], ["Cu", 0.631, 3.267, 6.288], ["Cu", 3.159, 3.267, 6.289], ["Cu", 4.423, 24.107, 6.796], ["Cu", 1.895, 24.107, 6.796], ["Cu", 4.423, 10.034, 6.81], ["Cu", 1.895, 10.034, 6.81], ["Cu", 4.423, 20.731, 6.897], ["Cu", 1.895, 20.731, 6.897], ["Cu", 1.895, 13.418, 6.912], ["Cu", 4.423, 13.418, 6.912], ["Cu", 4.423, 17.081, 7.316], ["Cu", 1.895, 17.081, 7.317], ["Cu", 4.423, 7.041, 7.885], ["Cu", 1.895, 7.041, 7.885], ["Cu", 1.895, 1.84, 7.886], ["Cu", 4.423, 1.84, 7.886], ["Cu", 1.895, 4.446, 8.059], ["Cu", 4.423, 4.446, 8.059], ["Cu", 0.63, 11.711, 8.221], ["Cu", 3.158, 11.711, 8.221], ["Cu", 3.159, 22.421, 8.225], ["Cu", 0.63, 22.421, 8.225], ["Cu", 3.159, 15.021, 8.24], ["Cu", 0.63, 15.021, 8.24], ["Cu", 3.159, 19.147, 8.243], ["Cu", 0.631, 19.147, 8.242], ["Cu", 3.159, 9.067, 8.606], ["Cu", 0.63, 9.067, 8.606], ["Cu", 0.63, 24.992, 8.639], ["Cu", 3.159, 24.992, 8.639], ["Cu", 3.159, 5.735, 9.762], ["Cu", 0.63, 5.735, 9.762], ["Cu", 3.159, 3.143, 9.768], ["Cu", 0.631, 3.143, 9.768], ["Cu", 1.894, 13.305, 9.774], ["Cu", 4.422, 13.305, 9.774], ["Cu", 1.895, 20.851, 9.812], ["Cu", 4.423, 20.851, 9.813], ["Cu", 4.423, 10.627, 10.076], ["Cu", 1.894, 10.627, 10.076], ["Cu", 4.423, 15.896, 10.083], ["Cu", 1.894, 15.896, 10.083], ["Cu", 1.895, 18.295, 10.099], ["Cu", 4.423, 18.296, 10.1], ["Cu", 4.423, 23.458, 10.131], ["Cu", 1.894, 23.458, 10.13], ["Cu", 4.423, 7.869, 10.303], ["Cu", 1.894, 7.869, 10.303], ["Cu", 1.895, 1.02, 10.339], ["Cu", 4.423, 1.02, 10.339], ["Cu", 1.894, 4.439, 11.612], ["Cu", 4.423, 4.439, 11.612], ["Cu", 0.63, 12.013, 11.695], ["Cu", 3.158, 12.013, 11.695], ["Cu", 0.63, 14.503, 11.715], ["Cu", 3.158, 14.503, 11.715], ["Cu", 0.631, 19.655, 11.765], ["Cu", 3.159, 19.655, 11.765], ["Cu", 3.158, 22.112, 11.784], ["Cu", 0.63, 22.112, 11.784], ["Cu", 0.63, 9.371, 11.846], ["Cu", 3.158, 9.372, 11.846], ["Cu", 0.63, 17.09, 11.865], ["Cu", 3.159, 17.09, 11.865], ["Cu", 3.158, 24.701, 11.926], ["Cu", 0.63, 24.701, 11.926], ["Cu", 0.63, 6.686, 12.046], ["Cu", 3.159, 6.686, 12.046], ["Cu", 3.158, 2.202, 12.083], ["Cu", 0.63, 2.201, 12.083], ["Cu", 4.422, 13.251, 13.509], ["Cu", 1.894, 13.251, 13.509], ["Cu", 4.422, 10.718, 13.529], ["Cu", 1.894, 10.718, 13.529], ["Cu", 4.423, 15.785, 13.549], ["Cu", 1.894, 15.785, 13.549], ["Cu", 4.423, 18.378, 13.59], ["Cu", 1.894, 18.378, 13.59], ["Cu", 1.894, 20.871, 13.606], ["Cu", 4.422, 20.871, 13.606], ["Cu", 4.423, 23.369, 13.647], ["Cu", 1.894, 23.369, 13.647], ["Cu", 1.894, 8.164, 13.667], ["Cu", 4.423, 8.164, 13.667], ["Cu", 4.422, 0.747, 13.749], ["Cu", 1.894, 0.747, 13.749], ["Cu", 1.894, 5.654, 13.863], ["Cu", 4.423, 5.654, 13.863], ["Cu", 4.422, 3.256, 13.889], ["Cu", 1.894, 3.256, 13.889], ["Cu", 0.63, 14.535, 15.293], ["Cu", 3.158, 14.535, 15.293], ["Cu", 0.63, 11.985, 15.296], ["Cu", 3.158, 11.985, 15.296], ["Cu", 3.159, 17.08, 15.338], ["Cu", 0.63, 17.08, 15.338], ["Cu", 0.63, 9.478, 15.395], ["Cu", 3.158, 9.478, 15.395], ["Cu", 3.158, 19.597, 15.414], ["Cu", 0.63, 19.597, 15.414], ["Cu", 0.63, 22.091, 15.447], ["Cu", 3.158, 22.091, 15.447], ["Cu", 0.63, 24.593, 15.506], ["Cu", 3.158, 24.593, 15.506], ["Cu", 0.63, 6.99, 15.559], ["Cu", 3.158, 6.99, 15.559], ["Cu", 3.158, 1.943, 15.61], ["Cu", 0.629, 1.943, 15.61], ["Cu", 3.158, 4.475, 15.67], ["Cu", 0.63, 4.475, 15.67]], "upper_crystal": {"fills_the_heights_above_A": 16.35, "vectors_A": [[0.0, 2.5157, 0.0], [-2.5284, 0.0, 0.0], [1.2642, -1.2578, 1.7939]], "atoms_A": [["Cu", 3.158, 4.471, 15.453]]}}, "notes_on_the_results": {"doubts": ["Atoms in the middle between the two boundaries lie up to 0.2 Å from the crystal's sites, so the junction is strained where it meets the perfect crystals, and a longer cell may give other values."]}, "run_times": ["r²SCAN relaxation of the bulk, in our DFT code (1 atoms): 6 s on 16 vCPUs (AMD EPYC).", "r²SCAN relaxation of the two strained crystals, in our DFT code (1 atoms): 14 s on one H200.", "search for the boundary's low forms, on the learned potentials NEP89, PET-MAD-XS and PET-MAD, 3 runs: 2,828 to 2,940 s each on 32 vCPUs (AMD EPYC, Intel Xeon).", "r²SCAN relaxation of a form of the boundary, in our DFT code, 5 runs (348 to 364 atoms): 58 to 91 s each on one H100.", "r²SCAN single points of the grains' perfect crystals, in our DFT code (1 atoms): 14 s on 16 vCPUs (AMD EPYC).", "r²SCAN single point of the bicrystal, in our DFT code (360 atoms): 202 s on one H100.", "r²SCAN single points of the grains' perfect crystals, in our DFT code (1 atoms): 16 s on one H100.", "PBEsol relaxation of the bulk, in our DFT code (1 atoms): 6 s on 16 vCPUs (AMD EPYC).", "PBEsol single point of the bicrystal, in our DFT code (360 atoms): 142 s on one H100.", "PBEsol single points of the grains' perfect crystals, in our DFT code (1 atoms): 15 s on one H100.", "RPBE relaxation of the bulk, in our DFT code (1 atoms): 6 s on 16 vCPUs (AMD EPYC).", "RPBE single point of the bicrystal, in our DFT code (360 atoms): 154 s on one H100.", "RPBE single points of the grains' perfect crystals, in our DFT code (1 atoms): 16 s on one H100.", "r²SCAN transmission in our DFT code, 2 runs (508 to 512 atoms): 381 to 398 s each on one H100.", "PBEsol transmission in our DFT code (508 atoms): 306 s on one H100.", "transmission in our DFT code, with no result as it ran out of memory: 141 s on one H100.", "LAK transmission in our DFT code, in which at least one calculation stopped for want of memory: 3 s on 32 vCPUs (AMD EPYC).", "LAK transmission in our DFT code (508 atoms): 677 s on one H100.", "single point in our DFT code, with no result as it ran out of memory, 2 runs: 193 to 212 s each on one H100.", "r²SCAN single point of the bicrystal, in our DFT code, in which at least one calculation stopped for want of memory, 2 runs: 3,312 to 4,296 s each on 32 vCPUs (AMD EPYC)."]}